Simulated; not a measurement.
{"material": "amorphous SiO₂/largely crystalline HfO₂ with an oxide layer of 75% V and 25% W", "family": "dipole layers between amorphous silica and largely crystalline hafnia", "design": {"dopant": "W", "codopant": "V", "share": 75}, "added_cations_1e14_per_cm2": {"V": 5.44, "W": 1.81}, "method": "Learned potentials made this structure. NEP89 quenched the two films, and PET-MAD relaxed them, and then, with every mass set to 25 u, melted the middle of the stack at 5000 K, held it at 3200 K for 4.5 ps, cooled it to 1400 K in 9 ps and then to 100 K, and relaxed it. r²SCAN at 500 eV (PAW, Γ point, dipole correction) then relaxed it for up to 12 steps, towards 0.12 eV/Å. Atoms tagged 0 stayed where the potentials put them, and those tagged 2 moved as one body. The undoped stacks' and crystalline oxides' values were calculated beforehand in the DFT code, with the same PAW files. A threshold shift is the vacuum step of a blank, which is the same stack with a layer of HfO₂, less this stack's.", "check_against_measurements": "This method missed its check: for six elements, differences between mean shifts were 0.32 V off, where 0.25 was allowed and predicting no change gives 0.44. That supports a large change's direction, and not its size. The other quantities are unchecked. No measured shift was compared for V. No measured shift was compared for W.", "limits": "There is no silicon channel, gate metal or fixed charge, and the layer was put at the interface by hand. The potentials have no explicit long-range electrostatics. PET-MAD's energies favour large dipoles more than r²SCAN's do, so it probably exaggerates differences between layers. The slab's free faces can set its gap. The melt's height is fixed by an assumed volume for each oxide, which the added thickness mostly repeats.", "note": "This is one small glass. Its step scatters from glass to glass by 0.6 to 1.2 V, depending on the layer, so only the mean of many is a prediction. A state's shares are as the DFT code divides it among the atoms, and another division would give other shares.", "zero_of_the_shifts": "The blank only adds HfO₂ to HfO₂, which should shift nothing, yet its vacuum step lies 0.26 ± 0.05 V from that of the stack with no layer, for an unknown cause. So the zero of these shifts is unsure by about that much, and those from the blank were mostly more negative than the measured ones. This layer's mean shift is negative from the blank and positive from the stack with no layer, so the calculation doesn't show which way it moves a threshold.", "threshold_shift_of_all_cells_V": {"mean": -0.19, "standard_error": 0.072, "cells": 119, "mean_from_the_stack_with_no_layer": 0.081}, "r2SCAN": {"vacuum_step_hafnia_less_silica_eV": -0.895, "slab_gap_eV": 1.632, "highest_filled_state_shares": {"O": 0.94, "Si": 0.0, "Hf": 0.06, "V": 0.01, "W": 0.0}, "lowest_empty_state_shares": {"O": 0.26, "Si": 0.02, "Hf": 0.0, "V": 0.72, "W": 0.0}, "threshold_shift_V": -0.52, "largest_force_left_eV_per_angstrom": 0.111, "dopants": {"V": {"effective_coordination_number": 3.99, "oxygen_bond_angstrom": 1.731, "share_of_its_oxygens_on_Si": 0.24, "share_of_its_oxygens_on_Hf": 0.8}, "W": {"effective_coordination_number": 3.98, "oxygen_bond_angstrom": 1.795, "share_of_its_oxygens_on_Si": 0.0, "share_of_its_oxygens_on_Hf": 0.88}}, "Si_O_Si_bridges": 43, "oxygens_on_one_Si": 10, "O_O_bonds": 0}, "structure_from_the_learned_potentials": {"cell_angstrom": [10.5, 10.5, 30.0], "elements": "O O O O O Si Si O Si Si Si O Si Si O O O Si O Si Si O O Si Si Si O O O O O Si O O O O O O O O Si O O O Si O O O O O O O O Si O O O Si Si O Si Si Si O Si O Si O O O O O Hf O O O Hf O Hf O O O O O O O Hf O O O Hf Hf O O O O Hf O O O O O O Hf Hf O Hf O Hf O O Hf O O Hf Hf O O Hf O Hf O Hf O Hf O Hf O O Hf O Hf O O Hf O O O O O O O Hf Hf O O O O V O O O W V O O O O O O O O O O W O V V V O V O O", "tags": "10101100000011110010110100110001001100111010000101011100101101001011011021122222121211221221222121211111111222211122211221121112221212122121121111111111111111111111111111111", "positions_angstrom": [[9.65, 7.535, 10.265], [6.463, 9.793, 5.139], [10.478, 1.299, 14.083], [7.145, 3.904, 5.52], [5.875, 7.382, 11.744], [9.31, 0.841, 8.898], [5.062, 9.721, 5.977], [4.737, 3.018, 6.063], [2.286, 0.317, 6.057], [1.471, 7.931, 7.326], [6.609, 5.971, 8.412], [3.157, 4.156, 7.793], [1.97, 5.819, 11.598], [9.537, 6.116, 11.037], [1.247, 8.17, 8.89], [2.519, 4.516, 12.365], [5.326, 6.929, 8.038], [5.747, 4.28, 6.255], [2.698, 7.102, 12.229], [3.699, 2.698, 7.253], [0.226, 8.719, 10.003], [5.109, 2.828, 11.012], [3.79, 0.089, 5.421], [6.741, 6.058, 11.56], [8.681, 3.822, 6.088], [6.807, 9.943, 8.406], [9.935, 10.073, 9.67], [3.923, 8.687, 10.606], [4.597, 8.189, 5.867], [6.177, 4.528, 7.806], [0.676, 4.201, 8.432], [3.974, 2.157, 10.034], [8.748, 3.639, 7.708], [8.982, 10.395, 5.2], [0.39, 5.89, 11.879], [0.202, 8.282, 18.712], [1.889, 9.407, 6.768], [8.011, 6.479, 7.692], [9.721, 2.236, 9.628], [7.67, 0.728, 8.911], [2.16, 4.287, 9.057], [4.516, 2.015, 8.472], [0.076, 4.209, 18.329], [9.978, 0.842, 7.416], [9.97, 1.032, 5.8], [5.452, 10.163, 7.516], [8.366, 7.775, 5.377], [2.587, 3.015, 9.976], [2.732, 6.909, 7.073], [1.217, 9.005, 11.244], [0.962, 0.732, 5.193], [3.038, 9.718, 12.883], [3.544, 0.871, 10.932], [2.722, 8.638, 11.708], [9.45, 2.54, 5.441], [2.49, 1.681, 6.93], [6.747, 5.756, 9.979], [7.912, 9.303, 5.718], [5.524, 8.74, 10.926], [6.429, 8.924, 9.594], [9.066, 6.73, 6.432], [0.081, 1.266, 17.664], [4.341, 6.862, 6.728], [4.889, 5.607, 5.823], [3.445, 0.749, 12.569], [9.337, 5.275, 5.75], [9.724, 3.726, 8.982], [6.609, 6.036, 21.004], [0.046, 7.358, 6.762], [2.288, 5.598, 10.012], [9.308, 4.831, 10.075], [7.828, 9.237, 7.352], [9.515, 9.441, 23.321], [1.889, 6.118, 17.536], [3.962, 4.148, 16.586], [0.128, 0.691, 23.041], [6.847, 7.691, 24.412], [5.696, 2.441, 24.851], [4.256, 2.439, 23.332], [2.887, 9.432, 24.794], [3.375, 8.226, 18.852], [0.443, 5.941, 24.857], [8.649, 7.194, 19.755], [5.696, 5.944, 24.851], [4.413, 3.58, 13.991], [6.102, 7.696, 18.847], [6.848, 4.192, 24.417], [2.886, 5.936, 24.805], [4.008, 9.346, 21.164], [0.129, 4.189, 23.045], [9.513, 2.441, 23.324], [2.814, 7.606, 20.76], [2.85, 0.689, 22.846], [5.376, 4.189, 23.035], [2.887, 2.432, 24.81], [6.166, 8.825, 14.71], [9.514, 5.941, 23.32], [4.242, 2.992, 21.148], [0.444, 2.438, 24.861], [6.704, 9.258, 20.773], [1.833, 3.992, 15.014], [8.824, 10.205, 19.024], [3.891, 5.922, 21.202], [1.872, 3.988, 17.21], [10.344, 6.127, 18.989], [7.702, 3.732, 19.418], [10.058, 8.347, 16.629], [5.377, 7.687, 23.026], [4.259, 5.937, 23.331], [2.853, 7.677, 22.845], [8.135, 2.445, 24.789], [5.12, 9.765, 19.318], [9.192, 2.015, 18.09], [1.457, 6.173, 20.289], [1.596, 7.686, 24.43], [1.594, 4.186, 24.437], [8.104, 4.191, 22.832], [9.947, 0.112, 16.656], [6.43, 10.476, 13.68], [8.103, 0.695, 22.832], [6.844, 0.692, 24.414], [6.723, 2.221, 21.327], [7.767, 0.628, 20.764], [8.135, 9.442, 24.782], [2.581, 4.152, 20.727], [1.592, 2.449, 20.974], [2.398, 0.678, 20.674], [2.851, 4.179, 22.853], [0.445, 9.439, 24.858], [4.26, 9.437, 23.323], [9.32, 2.149, 20.869], [1.596, 0.687, 24.433], [2.384, 1.87, 13.139], [0.132, 7.692, 23.036], [6.055, 3.952, 20.853], [5.696, 9.441, 24.844], [8.136, 5.945, 24.784], [5.74, 9.808, 17.305], [8.106, 7.689, 22.829], [9.411, 9.657, 21.246], [9.674, 4.84, 20.515], [5.374, 0.691, 23.03], [6.204, 7.98, 16.501], [7.614, 0.385, 17.422], [8.276, 6.208, 12.038], [8.382, 10.326, 13.02], [5.913, 9.942, 11.878], [6.959, 2.367, 13.103], [5.638, 3.172, 12.671], [7.735, 0.678, 15.338], [2.792, 3.778, 18.858], [6.483, 2.772, 16.88], [9.376, 0.084, 14.5], [2.767, 7.588, 17.294], [1.396, 9.346, 20.769], [4.78, 1.168, 13.38], [1.227, 2.114, 16.988], [8.064, 8.841, 16.866], [4.162, 7.437, 16.387], [10.074, 8.899, 14.67], [5.366, 4.447, 18.955], [3.705, 0.639, 19.272], [6.538, 0.779, 19.122], [1.669, 8.6, 16.521], [5.622, 4.273, 17.203], [9.728, 6.524, 17.084], [9.301, 3.403, 19.635], [2.717, 3.483, 13.722], [7.077, 7.486, 20.267], [0.739, 0.539, 19.046], [10.333, 9.595, 19.768], [6.382, 5.815, 16.568], [6.109, 4.836, 12.41]]}, "structure_after_r2SCAN": {"cell_angstrom": [10.5, 10.5, 30.0], "elements": "O O O O O Si Si O Si Si Si O Si Si O O O Si O Si Si O O Si Si Si O O O O O Si O O O O O O O O Si O O O Si O O O O O O O O Si O O O Si Si O Si Si Si O Si O Si O O O O O Hf O O O Hf O Hf O O O O O O O Hf O O O Hf Hf O O O O Hf O O O O O O Hf Hf O Hf O Hf O O Hf O O Hf Hf O O Hf O Hf O Hf O Hf O Hf O O Hf O Hf O O Hf O O O O O O O Hf Hf O O O O V O O O W V O O O O O O O O O O W O V V V O V O O", "tags": "10101100000011110010110100110001001100111010000101011100101101001011011021122222121211221221222121211111111222211122211221121112221212122121121111111111111111111111111111111", "positions_angstrom": [[9.778, 7.556, 10.411], [6.463, 9.793, 5.139], [10.562, 2.084, 14.153], [7.145, 3.904, 5.52], [5.996, 7.452, 11.799], [9.308, 0.845, 8.899], [5.062, 9.721, 5.977], [4.737, 3.018, 6.063], [2.286, 0.317, 6.057], [1.471, 7.931, 7.326], [6.609, 5.971, 8.412], [3.157, 4.156, 7.793], [2.043, 5.849, 11.595], [9.614, 6.092, 11.084], [1.255, 8.176, 8.89], [2.741, 4.606, 12.356], [5.326, 6.929, 8.038], [5.747, 4.28, 6.255], [2.675, 7.199, 12.19], [3.699, 2.698, 7.253], [0.289, 8.765, 10.032], [5.15, 2.905, 10.964], [3.79, 0.089, 5.421], [6.792, 6.095, 11.564], [8.681, 3.822, 6.088], [6.807, 9.943, 8.406], [9.923, 10.065, 9.661], [4.055, 8.791, 10.7], [4.597, 8.189, 5.867], [6.177, 4.528, 7.806], [0.676, 4.201, 8.432], [3.992, 2.2, 10.037], [8.748, 3.639, 7.708], [8.982, 10.395, 5.2], [0.463, 5.775, 11.91], [0.435, 8.922, 18.779], [1.889, 9.407, 6.768], [8.011, 6.479, 7.692], [9.718, 2.242, 9.63], [7.667, 0.74, 8.895], [2.161, 4.3, 9.057], [4.516, 2.015, 8.472], [0.406, 4.86, 18.358], [9.978, 0.842, 7.416], [9.97, 1.032, 5.8], [5.452, 10.163, 7.516], [8.366, 7.775, 5.377], [2.594, 3.038, 9.982], [2.732, 6.909, 7.073], [1.335, 9.18, 11.191], [0.962, 0.732, 5.193], [3.128, 9.81, 12.93], [3.588, 0.938, 10.975], [2.797, 8.75, 11.73], [9.45, 2.54, 5.441], [2.49, 1.681, 6.93], [6.761, 5.795, 9.982], [7.912, 9.303, 5.718], [5.658, 8.815, 10.996], [6.473, 8.928, 9.599], [9.066, 6.73, 6.432], [0.352, 1.914, 17.73], [4.341, 6.862, 6.728], [4.889, 5.607, 5.823], [3.533, 0.847, 12.617], [9.337, 5.275, 5.75], [9.725, 3.733, 8.984], [6.853, 6.661, 21.104], [0.046, 7.358, 6.762], [2.305, 5.623, 9.996], [9.334, 4.868, 10.056], [7.828, 9.237, 7.352], [9.744, 10.071, 23.381], [2.279, 6.714, 17.512], [4.324, 4.683, 16.605], [0.357, 1.321, 23.101], [7.076, 8.32, 24.472], [5.925, 3.07, 24.911], [4.485, 3.069, 23.391], [3.116, 10.062, 24.853], [3.69, 8.813, 18.908], [0.672, 6.571, 24.917], [8.921, 7.761, 19.84], [5.925, 6.574, 24.911], [4.549, 3.632, 14.046], [6.409, 8.263, 18.927], [7.077, 4.821, 24.477], [3.115, 6.565, 24.865], [4.272, 9.983, 21.215], [0.358, 4.819, 23.104], [9.742, 3.071, 23.384], [3.09, 8.238, 20.826], [3.079, 1.319, 22.906], [5.605, 4.819, 23.095], [3.116, 3.061, 24.87], [6.566, 9.208, 14.766], [9.743, 6.571, 23.38], [4.48, 3.619, 21.218], [0.673, 3.068, 24.921], [6.972, 9.869, 20.822], [2.101, 4.335, 15.044], [9.097, 10.867, 19.066], [4.14, 6.546, 21.265], [2.212, 4.585, 17.272], [10.625, 6.758, 19.03], [8.016, 4.434, 19.513], [10.393, 9.005, 16.684], [5.606, 8.317, 23.086], [4.488, 6.567, 23.39], [3.082, 8.307, 22.905], [8.364, 3.074, 24.849], [5.391, 10.377, 19.367], [9.502, 2.703, 18.186], [1.755, 6.839, 20.274], [1.825, 8.316, 24.49], [1.823, 4.816, 24.497], [8.333, 4.821, 22.892], [10.166, 0.806, 16.7], [6.719, 10.756, 13.616], [8.332, 1.325, 22.892], [7.073, 1.321, 24.474], [6.975, 2.84, 21.371], [8.037, 1.26, 20.816], [8.364, 10.071, 24.842], [2.81, 4.78, 20.78], [1.847, 3.068, 20.988], [2.685, 1.301, 20.724], [3.08, 4.808, 22.913], [0.674, 10.068, 24.918], [4.49, 10.067, 23.383], [9.571, 2.785, 20.944], [1.825, 1.317, 24.492], [2.523, 1.965, 13.26], [0.361, 8.321, 23.096], [6.306, 4.568, 20.946], [5.925, 10.071, 24.904], [8.365, 6.574, 24.844], [6.06, 10.355, 17.362], [8.335, 8.318, 22.889], [9.666, 10.279, 21.3], [10.075, 5.439, 20.587], [5.603, 1.321, 23.089], [6.581, 8.498, 16.617], [7.842, 1.014, 17.463], [8.329, 6.161, 12.055], [8.685, 10.812, 13.048], [6.18, 10.008, 11.899], [7.088, 2.534, 12.991], [5.681, 3.231, 12.629], [7.914, 1.183, 15.341], [3.111, 4.408, 18.917], [6.829, 3.261, 16.984], [9.598, 0.741, 14.553], [3.122, 8.199, 17.333], [1.664, 9.982, 20.817], [4.947, 1.292, 13.277], [1.547, 2.713, 17.08], [8.393, 9.434, 16.929], [4.526, 8.059, 16.438], [10.447, 9.633, 14.737], [5.645, 4.979, 19.019], [3.976, 1.236, 19.302], [6.794, 1.389, 19.178], [2.004, 9.228, 16.608], [5.963, 4.783, 17.283], [10.098, 7.171, 17.092], [9.601, 4.028, 19.7], [2.861, 3.631, 13.779], [7.358, 8.092, 20.365], [1.008, 1.162, 19.094], [10.598, 10.241, 19.835], [6.744, 6.326, 16.692], [6.061, 4.918, 12.394]]}, "run_times": ["melt and quench of 2 cells with the learned potential PET-MAD, 64 runs (173 atoms): 3,516 to 6,441 s each on 4 vCPUs (AMD EPYC).", "r²SCAN relaxation, 128 runs (173 atoms): 107 to 1,546 s each on 16 vCPUs (AMD EPYC, Intel Xeon).", "HSE06 single point, 4 runs (173 atoms): 647 to 3,188 s each on 16 vCPUs (AMD EPYC, Intel Xeon)."]}